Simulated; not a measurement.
{"formula": "Cs2Ni2PdS4", "space_group": "Fmmm", "property": "orbital make-up of the electronic states", "method": {"name": "r²SCAN+rVV10, with Löwdin's projections of the states", "program": "our DFT code", "known_error": "In our tests on 61 crystals, our DFT code and VASP agreed within 0.05 eV on a centre and 1 point on a share nine times in ten, but another choice of orbitals often changes a share by 10 to 60% of itself, and typically moves a centre by 0.1 eV, or by 0.3 for an early metal's d and 0.7 for a metal's p."}, "notes": ["Our DFT code projects the states on free atoms' orbitals, made orthogonal by Löwdin's method, and our own script averages over energy, so counts and shares are approximate.", "A shell's centre is the mean energy of the middle 80% of its filled states, over all its element's atoms, and its marks are the means around their 10% and 90% points. Its count includes its share of the bonds, so a formally empty shell has one too.", "Energies are from the valence-band top, and states are counted down to −12 eV, or −17 for Cs 5p and S 3p. A shell may have gaps between its marks, so its centre is a mean and needn't be a level. Weight in a distant band can pull a mark far out, and the centre too.", "The shares of the highest filled and the lowest empty state are means over any states that are degenerate with them. Those within 0.3 eV can differ, since a flatter band nearby can outweigh that state.", "The rest of the states lies in shells that aren't named, such as most elements' outer s, or in no orbital, as between the atoms. Most metals' empty p shells aren't projected on, so their neighbours' counts and shares take in part of that weight.", "The empty d shell of Cs isn't projected on, so the other atoms' shares take in part of that weight.", "These states are calculated without spin–orbit coupling, which would split Cs 5p.", "The remaining notes are on the crystal's structure and ground state.", "The gap in r²SCAN+rVV10 is typically 20 to 30% too narrow, by our tests."], "structure": {"cell": {"a": 5.914, "b": 10.462, "c": 14.082}, "sites": [["Cs", "8i", 0, 0, 0.3363], ["Ni", "8e", 0.25, 0.25, 0], ["Pd", "4a", 0, 0, 0], ["S", "16m", 0, 0.1768, 0.103]], "relaxed_in": "r²SCAN+rVV10", "starting_structure": "a calculated one from the Open Quantum Materials Database"}, "values": {"filled_shells": {"Cs 5p": {"electrons_per_atom": 6.0, "centre_eV": -8.76, "lower_mark_eV": -9.2, "upper_mark_eV": -8.1}, "Ni 3d": {"electrons_per_atom": 8.7, "centre_eV": -1.36, "lower_mark_eV": -3.9, "upper_mark_eV": -0.2}, "Pd 4d": {"electrons_per_atom": 8.9, "centre_eV": -2.8, "lower_mark_eV": -5.1, "upper_mark_eV": -1.1}, "S 3p": {"electrons_per_atom": 4.7, "centre_eV": -3.4, "lower_mark_eV": -5.5, "upper_mark_eV": -0.8}}, "shares_within_0.3_eV_of_the_valence_band_top_percent": {"Ni 3d": 67, "S 3p": 23, "Pd 4d": 6, "the rest": 4}, "shares_within_0.3_eV_of_the_conduction_band_bottom_percent": {"S 3p": 47, "Ni 3d": 35, "Pd 4d": 8, "the rest": 11}, "shares_of_the_highest_filled_state_percent": {"Ni 3d": 50, "S 3p": 47, "Pd 4d": 2, "the rest": 1}, "shares_of_the_lowest_empty_state_percent": {"S 3p": 41, "Ni 3d": 27, "Pd 4d": 16, "the rest": 15}}, "ground_state": {"method": "r²SCAN+rVV10", "program": "our DFT code", "energy_above_hull_meV_per_atom": 4, "magnetic_order": "none"}, "notes_on_the_results": {"notes": ["The highest energy at which Cs 5p holds most of the states is −8.26 eV, and the next band begins 2.15 eV above that."]}, "run_times": {"this_property": ["Our DFT code, r²SCAN+rVV10 single point with density of states (9 atoms, 5×5×5 k-mesh, 12×12×12 k-mesh for the density of states): 17 s on 16 vCPUs (AMD EPYC)."]}}